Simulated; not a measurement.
{"formula": "CsNi(SCN)3", "space_group": "P2_1/c", "property": "band gap", "method": {"name": "HSE06, without phonons or spin–orbit coupling", "program": "dft", "known_error": "In our tests on 44 magnetic insulators of 3d metals, HSE06 missed the measured gap, mostly an edge of absorption, by 0.7 eV on average, and was usually too wide."}, "notes": ["HSE06 can open a false gap in a magnetic chalcogenide, pnictide or intermetallic compound of V, Cr, Fe, Co or Ni that is really a metal, or make a real gap far too wide: in one of our tests three times the measured one.", "Excitations within a partly filled d shell can absorb light far below this gap.", "Coordinates of k are in the reciprocal axes of the conventional cell.", "The remaining notes are on the crystal's structure and ground state.", "r²SCAN can choose the wrong magnetic order, or give one to a crystal that really has none."], "caution": "The crystal's structure or ground state is in some doubt; see the notes after the results.", "structure": {"cell": {"a": 5.548, "b": 13.429, "c": 13.211, "beta": 108.23}, "sites": [["Cs", "4e", 0.0643, 0.2237, 0.2158], ["Ni", "2a", 0, 0, 0], ["Ni", "2d", 0.5, 0, 0.5], ["C", "4e", 0.0324, 0.594, 0.0707], ["C", "4e", 0.3171, 0.5479, 0.7363], ["C", "4e", 0.4795, 0.6164, 0.4928], ["N", "4e", 0.164, 0.0602, 0.4315], ["N", "4e", 0.1944, 0.5086, 0.6582], ["N", "4e", 0.2725, 0.5859, 0.4736], ["S", "4e", 0.2317, 0.1587, 0.981], ["S", "4e", 0.3029, 0.6429, 0.0731], ["S", "4e", 0.4864, 0.6066, 0.8435]], "relaxed_in": "r²SCAN", "starting_structure": "a measured one from the Crystallography Open Database"}, "values": {"band_gap_eV": 3.4, "gap_type": "indirect, but nearly direct", "valence_top_at": "zone-boundary point k = (0.5, 0, −0.5)", "conduction_bottom_at": "zone-boundary point k = (0.5, 0, 0)", "least_direct_gap_eV": 3.41, "least_direct_gap_at": "zone-boundary point k = (0.5, 0, −0.5)"}, "ground_state": {"method": "r²SCAN", "program": "dft", "energy_above_hull_meV_per_atom": 197, "band_gap_eV": 1.85, "magnetic_order": "antiferromagnetic", "kind_of_order_is_decided_in_this_method": false}, "notes_on_the_results": {"notes": ["At their nearest, the two edges' k-points lie 0.25 Å⁻¹ apart.", "The remaining notes are on the crystal's structure and ground state.", "The magnetic order is undecided, since the lowest states are too close to rank with confidence.", "The gap depends on the order: in r²SCAN and on the same k-points, another state, with a net moment of 2.0 μB per formula unit, has a gap that is 0.10 eV narrower."]}, "run_times": {"this_property": ["HSE06 single point with band energies (44 atoms, 6 k-points, bands at 7 k-points, spin-polarised): 1.8 min on 32 vCPUs (Intel Xeon)."]}}